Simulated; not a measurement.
{"material": "amorphous Co₇₀B₂₅W₅", "nominal_atomic_percent": {"B": 25.0, "Co": 70.0, "W": 5.0}, "how_its_cells_were_made": "The learned potential PET-OMat-S 1.0 cooled 4 melts of about 100 atoms (starting temperature 2500 to 2600 K) at 70 to 73 K/ps, with its pressure corrected to DFT's, to 45% of their starting temperature, and then to 300 K in a few ps. VASP, in r²SCAN at one k-point, with collinear spin from a ferromagnetic start, then relaxed each glass's atoms and volume at 0 K. So fast a quench leaves more disorder than a real glass has, and the composition may really crystallise or unmix.", "cell": "Number 1 of 4. One cell's values scatter about the glass's.", "atoms_in_the_cell": {"B": 25, "Co": 69, "W": 5}, "structure": {"method": "A learned potential's quench, relaxed in r²SCAN by VASP.", "cubic_cell_side_angstrom": 9.845, "positions_angstrom": {"B": [[7.84, 5.28, 3.9], [3.06, 7.63, 4.4], [6.14, 2.58, 9.35], [1.51, 2.74, 0.22], [8.24, 8.38, 5.99], [2.09, 4.36, 6.91], [1.26, 1.24, 7.03], [5.52, 0.28, 6.04], [0.27, 1.35, 0.38], [8.96, 3.98, 7.77], [6.83, 5.49, 0.84], [7.15, 7.6, 7.26], [3.88, 0.73, 8.91], [1.88, 0.63, 5.33], [6.61, 7.16, 1.53], [1.91, 7.14, 7.38], [4.11, 1.76, 1.93], [2.15, 8.45, 1.55], [6.15, 8.53, 0.43], [5.55, 3.65, 5.5], [3.16, 8.3, 7.53], [3.62, 5.74, 4.24], [3.81, 4.71, 7.96], [0.5, 7.35, 8.66], [7.16, 0.69, 1.9]], "Co": [[7.38, 4.35, 9.2], [9.4, 0.87, 8.39], [7.3, 0.29, 9.38], [0.0, 6.02, 3.94], [1.04, 5.52, 8.18], [0.18, 7.6, 2.12], [8.1, 8.49, 1.05], [9.38, 0.29, 2.09], [6.64, 1.97, 5.72], [0.29, 2.72, 1.97], [3.84, 9.48, 2.33], [5.54, 1.33, 3.4], [8.66, 8.39, 8.41], [5.79, 5.99, 7.33], [7.6, 7.23, 3.33], [8.28, 4.52, 1.97], [8.08, 2.08, 3.04], [5.78, 5.65, 4.89], [2.02, 8.52, 5.74], [1.78, 9.18, 3.47], [1.84, 2.7, 5.6], [8.47, 5.96, 7.81], [5.04, 4.94, 9.71], [1.94, 0.82, 1.51], [9.75, 9.75, 6.11], [6.13, 8.93, 2.53], [4.76, 7.29, 3.48], [1.76, 6.76, 0.4], [1.98, 4.32, 3.91], [3.51, 6.55, 8.5], [4.09, 7.09, 6.07], [2.54, 4.45, 9.64], [7.62, 2.34, 7.97], [7.95, 6.43, 5.56], [0.38, 1.26, 4.03], [4.09, 2.55, 9.79], [5.43, 1.29, 7.88], [0.1, 7.25, 6.47], [2.66, 3.13, 1.87], [3.0, 8.95, 9.62], [9.1, 6.35, 0.26], [6.83, 3.64, 3.98], [9.7, 4.03, 9.82], [6.81, 6.9, 9.31], [3.8, 4.51, 5.91], [2.88, 1.6, 3.65], [3.6, 5.18, 1.95], [0.94, 5.03, 1.84], [9.6, 8.35, 4.27], [3.24, 0.37, 6.96], [7.35, 0.03, 6.96], [0.89, 3.07, 7.93], [1.25, 9.05, 7.86], [4.26, 2.01, 5.55], [1.94, 1.17, 8.97], [6.15, 8.15, 5.49], [2.27, 6.78, 2.88], [4.4, 3.65, 3.66], [9.42, 3.73, 4.04], [4.16, 9.42, 4.71], [8.14, 2.19, 0.59], [7.44, 4.24, 6.36], [0.1, 4.69, 6.1], [5.31, 0.58, 0.64], [1.95, 6.08, 5.49], [3.23, 2.71, 7.6], [5.47, 3.62, 7.58], [5.94, 5.46, 2.52], [0.57, 9.04, 0.22]], "W": [[9.08, 2.22, 6.01], [5.26, 8.64, 8.14], [4.38, 7.27, 0.9], [5.97, 3.14, 1.61], [7.7, 0.1, 4.34]]}}, "density": {"method": "The volume that VASP's r²SCAN gave after the learned potential's quench.", "known_error": "Against 31 measured amorphous metals it was 3% high on average, and its root-mean-square error in a change was 9%.", "g_per_cm3": 9.15}}